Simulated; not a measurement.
{"formula": "Zn7Ga2", "space_group": "P-31m", "property": "plasma frequency and Fermi velocity", "method": {"name": "r²SCAN", "program": "The DFT code and BoltzTraP2 26.3.1", "known_error": "In our tests on 28 metals, its plasma frequencies missed the measured ones by 13% in the median and were mostly too high, most of all in the magnets Fe and FeSn, at 1.7 and 2.6 times the measured."}, "notes": ["BoltzTraP2 interpolated the bands from 9826 irreducible k-points. The sums over the Fermi surface are at 300 K, without spin–orbit coupling. The plasma frequency is Drude's, unscreened. All electrons are taken to have one mean free path λ, which isn't calculated. Correlations that make electrons heavier are left out."], "values": {"plasma_frequency_eV": 9.6, "rms_fermi_velocity_1e5_m_per_s": 14.1, "resistivity_times_mean_free_path_1e-16_ohm_m2": 7.91, "lowest_plasma_frequency_eV": 8.45, "highest_plasma_frequency_eV": 10.13, "resistivity_times_mean_free_path_along_best_axis_1e-16_ohm_m2": 7.36, "resistivity_times_mean_free_path_along_worst_axis_1e-16_ohm_m2": 9.32}, "structure": {"cell": {"a": 4.952, "c": 6.391}, "sites": [["Zn", "1a", 0, 0, 0], ["Zn", "6k", 0.3292, 0, 0.3376], ["Ga", "2c", "1/3", "2/3", 0]], "relaxed_in": "r²SCAN", "starting_structure": "a calculated one from the Alexandria database"}, "ground_state": {"method": "r²SCAN", "program": "dft", "energy_above_hull_meV_per_atom": 57, "magnetic_order": "none"}, "notes_on_the_results": {"notes": ["The plasma frequency is 10.13 eV in the ab plane and 8.45 along c, with a root mean square of 9.60. On their own k-mesh, these sums have 0.27 states per eV and atom at the Fermi level.", "The resistivity times λ is 7.36 × 10⁻¹⁶ Ω m² in the ab plane and 9.32 along c, with a harmonic mean of 7.91."]}, "run_times": {"this_property": ["r²SCAN single point with band energies (9 atoms, 384 k-points, bands at 88 k-points): 15 s on 4 vCPUs (AMD EPYC).", "r²SCAN single point with band energies, 23 runs (9 atoms, 384 k-points): from 8 s (bands at 185 k-points) to 22 s (bands at 982 k-points) on 16 vCPUs, summing to 6.0 min.", "BoltzTraP2, band interpolation and Boltzmann transport, 4 runs (9 atoms, 10 bands): from 21 s (88 irreducible k-points) to 36 s (1,233 irreducible k-points) on 4 vCPUs (AMD EPYC), summing to 1.8 min.", "BoltzTraP2, band interpolation and Boltzmann transport, 2 runs (9 atoms, 10 bands): 74 s (3,348 irreducible k-points) and 8.3 min (9,826 irreducible k-points) on 32 vCPUs (AMD EPYC).", "Together these used 6.8 vCPU-hours."]}}